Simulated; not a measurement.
{"series": "Ir(Me-amd)(CO)* → Ir(CO)* + Me-amd* (Me-amd is N,N'-dimethylacetamidinate, C4H9N2), on the clean faces of conductors", "what_changes": "the face", "about": "These values are gathered from the members' own records, and the series may have further members that aren't given here. A pair of members is compared in the methods that have both. The methods disagree on it if two put it in opposite orders, each by more than any stated margin, and it's otherwise too close to tell if one is within that margin. Signs are counted likewise. A percentage is null where the mean size is within the margin. Agreement between methods doesn't show that they're right.", "quantities": [{"quantity": "the reaction's energy, in eV", "methods_and_checks": ["Plane-wave PAW DFT. rev-vdW-DF2 made the structures and vibrations, from starts that learned potentials proposed, and r²SCAN+rVV10, optB88-vdW and RPBE are single points on those structures. optB88-vdW is close kin to rev-vdW-DF2, so their agreement shows little, and RPBE has no dispersion, so it binds large fragments too weakly. A star marks what is adsorbed. Each fragment is alone in its cell on a clean face, where a film that grows is crowded and rough. Energies are electronic, with no zero-point energy unless they say so. Against 9 binding energies of H, O and small molecules on Ru, Rh and Ir, derived from measurements, the mean absolute error was 0.33 eV (29% of the mean size) in rev-vdW-DF2, 0.49 (43%) in r²SCAN+rVV10, 0.33 (29%) in optB88-vdW and 0.29 (25%) in RPBE. In rev-vdW-DF2, all of them were too strong. RPBE's error is mostly that of NH₃ and two alkanes, which it binds too weakly or not at all. In rev-vdW-DF2, 7 differences between them of over 0.2 eV (0.61 on average) were 25% off, and 100% had the right sign. So rev-vdW-DF2 missed our pass mark (0.2 eV and 25%, with differences under 50% off and 85% right in sign). Trends between faces are barely tested. No measured case had a halogen, a precursor or a large ligand, or was on Mo or a compound. In all 26 whole reactions that were checked against tabulated enthalpies (of metal halides, carbonyls and RuO₄), all four methods put the way from the gaseous precursor to the film too far uphill, by a mean 1.6 to 1.9 eV a molecule (47% to 57% of the mean size). Their spread doesn't show this error, and how it's shared among the steps is unknown."], "members": [{"member": "Ir(111)", "rev-vdW-DF2": 0.19, "r²SCAN+rVV10": 0.24, "optB88-vdW": 0.18, "RPBE": -0.14}, {"member": "IrAl(110)", "rev-vdW-DF2": 0.44, "r²SCAN+rVV10": 0.51, "optB88-vdW": 0.42, "RPBE": 0.2}, {"member": "IrSi(011)", "rev-vdW-DF2": -0.07, "r²SCAN+rVV10": -0.09, "optB88-vdW": -0.09, "RPBE": -0.3}], "agreement": {"margin": 0.05, "all methods but RPBE": {"on_each_member's_sign": {"agree": 3, "disagree": 0}, "on_each_pair's_order": {"agree": 3, "disagree": 0}}, "all methods": {"on_each_member's_sign": {"agree": 2, "disagree": 1}, "on_each_pair's_order": {"agree": 3, "disagree": 0}}, "r²SCAN+rVV10 against rev-vdW-DF2": {"on_each_member's_sign": {"agree": 3, "disagree": 0}, "on_each_pair's_order": {"agree": 3, "disagree": 0}, "mean_difference": 0.0333, "mean_absolute_difference_as_percent_of_the_mean_size": 20.0, "mean_absolute_difference_in_changes_between_members_as_percent_of_their_mean_size": 17.6}, "optB88-vdW against rev-vdW-DF2": {"on_each_member's_sign": {"agree": 3, "disagree": 0}, "on_each_pair's_order": {"agree": 3, "disagree": 0}, "mean_difference": -0.0167, "mean_absolute_difference_as_percent_of_the_mean_size": 7.1, "mean_absolute_difference_in_changes_between_members_as_percent_of_their_mean_size": 2.0}, "RPBE against rev-vdW-DF2": {"on_each_member's_sign": {"agree": 2, "disagree": 1}, "on_each_pair's_order": {"agree": 3, "disagree": 0}, "mean_difference": -0.267, "mean_absolute_difference_as_percent_of_the_mean_size": 114.3, "mean_absolute_difference_in_changes_between_members_as_percent_of_their_mean_size": 19.6}}}, {"quantity": "the barrier, as the rise from the reactants to the highest of them, the top and the products, in eV", "methods_and_checks": ["Plane-wave PAW DFT. rev-vdW-DF2 made the structures and vibrations, from starts that learned potentials proposed, and r²SCAN+rVV10, optB88-vdW and RPBE are single points on those structures. optB88-vdW is close kin to rev-vdW-DF2, so their agreement shows little, and RPBE has no dispersion, so it binds large fragments too weakly. A star marks what is adsorbed. Each fragment is alone in its cell on a clean face, where a film that grows is crowded and rough. Energies are electronic, with no zero-point energy unless they say so. Against 15 barriers of small molecules on Ru, Rh, Ir and NiAl, derived from measurements (three are those of functionals that match molecular beams, one of them RPBE), the mean absolute error was 0.41 eV (46% of the mean size) in rev-vdW-DF2, 0.50 (55%) in r²SCAN+rVV10, 0.35 (39%) in optB88-vdW and 0.16 (18%) in RPBE. On average rev-vdW-DF2 put the 7 from the gas 0.56 eV (77%) too low, the 5 splittings on the surface 0.29 eV (31%) too low and the 3 recombinations 0.28 eV (22%) too high. In rev-vdW-DF2, 29 differences between them of over 0.2 eV (0.87 on average) were 58% off, and 86% had the right sign. So rev-vdW-DF2 missed our pass mark (0.2 eV and 25%, with differences under 50% off and 85% right in sign). RPBE met it. Trends between faces are barely tested. No measured case had a halogen, a precursor or a large ligand, or was on Mo or a silicide. In all 26 whole reactions that were checked against tabulated enthalpies (of metal halides, carbonyls and RuO₄), all four methods put the way from the gaseous precursor to the film too far uphill, by a mean 1.6 to 1.9 eV a molecule (47% to 57% of the mean size). Their spread doesn't show this error, and how it's shared among the steps is unknown."], "members": [{"member": "Ir(111)", "rev-vdW-DF2": 0.23, "r²SCAN+rVV10": 0.27, "optB88-vdW": 0.19, "RPBE": 0.07}, {"member": "IrAl(110)", "rev-vdW-DF2": 0.5, "r²SCAN+rVV10": 0.55, "optB88-vdW": 0.47, "RPBE": 0.45}, {"member": "IrSi(011)", "rev-vdW-DF2": 0.54, "r²SCAN+rVV10": 0.63, "optB88-vdW": 0.48, "RPBE": 0.64}], "agreement": {"margin": 0.05, "all methods but RPBE": {"on_each_member's_sign": {"agree": 3, "disagree": 0}, "on_each_pair's_order": {"agree": 2, "disagree": 0, "too_close_to_tell": 1}}, "all methods": {"on_each_member's_sign": {"agree": 3, "disagree": 0}, "on_each_pair's_order": {"agree": 2, "disagree": 0, "too_close_to_tell": 1}}, "r²SCAN+rVV10 against rev-vdW-DF2": {"on_each_member's_sign": {"agree": 3, "disagree": 0}, "on_each_pair's_order": {"agree": 2, "disagree": 0, "too_close_to_tell": 1}, "mean_difference": 0.06, "mean_absolute_difference_as_percent_of_the_mean_size": 14.2, "mean_absolute_difference_in_changes_between_members_as_percent_of_their_mean_size": 16.1}, "optB88-vdW against rev-vdW-DF2": {"on_each_member's_sign": {"agree": 3, "disagree": 0}, "on_each_pair's_order": {"agree": 2, "disagree": 0, "too_close_to_tell": 1}, "mean_difference": -0.0433, "mean_absolute_difference_as_percent_of_the_mean_size": 10.2, "mean_absolute_difference_in_changes_between_members_as_percent_of_their_mean_size": 9.7}, "RPBE against rev-vdW-DF2": {"on_each_member's_sign": {"agree": 3, "disagree": 0}, "on_each_pair's_order": {"agree": 2, "disagree": 0, "too_close_to_tell": 1}, "mean_difference": -0.0367, "mean_absolute_difference_as_percent_of_the_mean_size": 24.4, "mean_absolute_difference_in_changes_between_members_as_percent_of_their_mean_size": 83.9}}}]}